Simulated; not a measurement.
{"what": "The passage of one He atom from the gas through monolayer 1H-TaS₂ with no defect.", "series": ["Gases through monolayer 1H-TaS₂ with no defect (the gas changes)", "He through openings in monolayer 1H-TaS₂ (the opening changes)", "He through sheets with no defect (the sheet changes)"], "method": "Plane-wave PAW DFT in VASP 6.6.1, with Gaussian smearing of 0.1 eV, and a correction of the energy for the cell's dipole. Structures, and every value that names no other method, are from rev-vdW-DF2 on a shifted 2×2 k-mesh, at its own lattice constant. Structures, paths and vibrations are on quicker settings (450 eV, coarser grids and softer datasets), and the values under energies are single points at 500 eV. At each minimum and top the next lower total moment was tried too. So was the next higher, if the free guest and the empty sheet have that much, if moments were opposed, or if the gap for turning a spin was under 1.2 eV. Where a low-lying state had two or more unpaired electrons on separate atoms, one start with those opposed was tried as well. The values of optB86b-vdW, RPBE+D3(0) are single points at those structures, from rev-vdW-DF2's lowest spin state and any of another total within 0.4 eV, and not their own minima or saddles. r²SCAN+rVV10 isn't used, as it gave this metallic sheet a spin-density wave from some starts and none from others. D3 is added by the library dftd3, with no three-body term. Each value under energies includes the change that rev-vdW-DF2 gave on a shifted 4×4 k-mesh. The periodic cell is neutral, with one guest, and the sheet free-standing, with no substrate or field. Spin is collinear, with no spin–orbit coupling. Energies are static, with no zero-point or thermal terms, except where they say so.", "search": "The learned potential PET-MAD-S 1.6 proposed the structures. It relaxed the gas from 36 random places and turns within the sheet, each at a fixed height and within 2.1 Å of the cell's middle, and from ten above it. From 5 of the lowest of those in which the gas and the sheet stayed whole, it pulled the gas out to both sides, which gave 5 whole ways through. rev-vdW-DF2 followed the lowest from end to end, by our own optimiser: each image was relaxed across the path, with a spring to its proposed place, and the saddles of any highest humps were then converged with no spring. A saddle's order was tested only in the gas's own vibrations. Minima were relaxed in rev-vdW-DF2 with every atom free and the cell fixed. No way was tried on which the gas comes out in pieces or changes atoms with the sheet, and reactions weren't searched for, so a lower route or minimum may exist.", "lab_check": "This kind missed four of its five marks against measurements, in r²SCAN+rVV10, one of them only for want of two rates. The barriers out of bilayer silica's cage for Ar, Kr and Xe are 1% under, 11% over and 22% over those that we infer from release temperatures on Ru (Zhong et al., Adv. Funct. Mater. 29, 1806583), so their rise from Ar to Xe is 57% too steep. Ten wells on graphene are 19% deeper in all than values scaled from graphite's, and neon's twice as deep. Three wells' heights are within 4%. Of twelve measured limits on rates through perfect sheets, ten are met, and for two we have no rate. We found no measured barrier for a known vacancy, boundary or hole, so those are unchecked.", "known_errors": "The search can miss a lower path or minimum. Eight random cases were searched again, harder and from another seed: seven gave the same within 2 meV, and one a top 16% higher. In cells 1.8 times as large, three cases on graphene and h-BN had tops and wells within 7%. The other functionals are at the main one's lattice constant, so part of their spread is strain. In graphene and h-BN, RPBE gains about 0.8 eV for each Å by which the sheet's bonds lengthen in all, which can be most of a low barrier, and rev-vdW-DF2 a third of that. On the chalcogenides that turns the relaxations' noise into up to 0.01 eV, or all of helium's well. ", "definitions": "Energies count from the free, relaxed gas and the empty sheet, unless they say otherwise. The path runs from above the sheet to below it. A height is that of the gas's centre of mass over the sheet's middle plane, as that lies about the opening. A well is a minimum in which the gas is whole, and none of its atoms lies within 1.2 times their covalent radii's sum of one of the sheet's. A minimum that fails that test counts as bonded, but for a noble gas's. The energy that is simply called the well's is that of the lowest before the path's first hump, or where the faces are alike, of any deeper one after its last, whose mirror image would come first. One within the opening is any between the first and last humps, and can lie outside the sheet. The contacts are the shortest, and the tightest for the atoms' covalent radii, and needn't be whole shells. An element's widening is the mean move, away from the gas and within the sheet's plane, of its atom that is nearest to the gas and any up to 0.3 Å further.", "empty_sheet": {"cell": "Ta16S32", "lattice_constant_A": 3.323, "faces_are_alike": true, "widest_straight_channel_radius_to_the_nuclei_A": 1.91, "cell_moment_muB": 0}, "free_gas": {"moment_muB": 0}, "energies": {"top_over_the_free_gas_eV": {"rev-vdW-DF2": 3.23, "optB86b-vdW": 3.22, "RPBE+D3(0)": 3.44}, "well_over_the_free_gas_eV": {"rev-vdW-DF2": -0.019, "optB86b-vdW": -0.033, "RPBE+D3(0)": -0.03}, "well_within_the_opening_over_the_free_gas_eV": {"rev-vdW-DF2": 2.42, "optB86b-vdW": 2.41, "RPBE+D3(0)": 2.59}, "top_over_the_well_eV": {"rev-vdW-DF2": 3.25, "optB86b-vdW": 3.25, "RPBE+D3(0)": 3.47}, "top_over_the_well_within_the_opening_eV": {"rev-vdW-DF2": 0.81, "optB86b-vdW": 0.81, "RPBE+D3(0)": 0.85}}, "agreement": {"top_over_the_free_gas": "The 3 functionals span 0.22 eV (7% of rev-vdW-DF2's value), and agree on the sign.", "well_over_the_free_gas": "The 3 functionals span 0.014 eV (74% of rev-vdW-DF2's value), and agree on the sign."}, "the_gas's_vibrations_per_cm": {"about": "Harmonic, with the sheet held still, and negative where imaginary. Those under about 100 are within the noise.", "at_the_top": [672, 738], "along_the_path": -554}, "what_zero_point_energy_would_add_to_the_top_eV": 0.087, "rates": {"about": "Passages a second through one opening, from the gas at 1 bar, by harmonic transition-state theory with no tunnelling: the prefactor times exp(−top/kT). The prefactor has the ideal gas's free energy, and its vibrations and zero-point energy, free and at the top, with the sheet held still and soft or imaginary modes taken as at least 50 cm⁻¹. It counts one saddle, however many alike there are, and assumes that the opening is empty, so it's rough, by a factor of ten or more. A method whose rate would exceed that at which the gas arrives at the channel is left out.", "at_25_C": {"the_gas's_entropy_J_per_mol_K": 126, "log10_of_arrivals_per_s": 8.9, "log10_of_the_prefactor_per_s": 5.8, "log10_of_the_rate_per_s": {"rev-vdW-DF2": -48.8, "optB86b-vdW": -48.6, "RPBE+D3(0)": -52.3}, "spread_in_decades": 3.7}, "at_400_C": {"the_gas's_entropy_J_per_mol_K": 143, "log10_of_arrivals_per_s": 8.8, "log10_of_the_prefactor_per_s": 6.3, "log10_of_the_rate_per_s": {"rev-vdW-DF2": -17.9, "optB86b-vdW": -17.8, "RPBE+D3(0)": -19.4}, "spread_in_decades": 1.6}}, "well_before_the_top": {"height_A": 4.62, "closest_contacts_A": ["He to S 3.56", "He to S 3.60", "He to S 3.65"], "bader_charge_e": -0.01, "largest_move_of_a_sheet_atom_A": 0.01, "cell_moment_muB": 0}, "well_within_the_opening": {"height_A": 0.0, "closest_contacts_A": ["He to Ta 2.04", "He to Ta 2.04", "He to Ta 2.04"], "bader_charge_e": -0.1, "widening_A": {"Ta": 0.12}, "largest_move_of_a_sheet_atom_A": 0.12, "cell_moment_muB": 0}, "top_of_the_path": {"height_A": 1.23, "closest_contacts_A": ["He to S 2.18", "He to S 2.20", "He to S 2.20", "He to Ta 2.30", "He to Ta 2.33", "He to Ta 2.43"], "bader_charge_e": -0.09, "widening_A": {"S": 0.26, "Ta": 0.11}, "largest_move_of_a_sheet_atom_A": 0.29, "cell_moment_muB": 0, "energy_of_deforming_the_sheet_alone_eV": 0.73}, "path": {"about": "In rev-vdW-DF2 on the quicker settings and the coarser mesh, with the smearing's entropy. Here energies count from the first image, in which the gas is already near the sheet, at about -0.02 eV from the free gas. The images include the saddles that were climbed. The others are only roughly relaxed, on springs, and can lie a few per cent over those. Of two humps that mirror each other only one was climbed. ", "images_height_A": [4.57, 4.05, 3.54, 3.03, 2.52, 2.01, 1.23, 0.48, -0.01, -0.5, -1.0, -1.51, -2.04, -2.55, -3.06, -3.58, -4.06, -4.57], "images_eV": [0.0, 0.02, 0.12, 0.4, 0.99, 1.96, 3.25, 2.63, 2.44, 2.65, 3.14, 3.02, 1.9, 0.95, 0.38, 0.1, 0.02, 0.0], "saddles": [{"height_A": 1.23, "eV": 3.25}]}, "structures": {"about": "Cartesian positions in Å, from rev-vdW-DF2, of the guest and then of 24 of the sheet's atoms about its way.", "cell": [[13.294, 0.0, 0.0], [-6.647, 11.513, 0.0], [0.0, 0.0, 17.0]], "empty": ["Ta 0.00 1.92 0.00", "S 1.66 0.96 1.57", "S 1.66 0.96 -1.57", "Ta -1.66 4.79 0.00", "S 0.00 3.84 1.57", "S 0.00 3.84 -1.57", "Ta 1.66 -0.96 0.00", "S 3.32 -1.92 1.56", "S 3.32 -1.92 -1.56", "Ta 3.31 1.92 0.00", "S -4.98 0.96 1.57", "S -4.98 0.96 -1.57", "Ta -4.98 -0.96 0.00", "S -3.32 -1.92 1.57", "S -3.32 -1.92 -1.57", "Ta -3.33 1.92 0.00", "S -1.66 0.96 1.57", "S -1.66 0.96 -1.57", "S -3.32 3.84 1.57", "S -3.32 3.84 -1.57", "Ta -0.01 -3.83 0.00", "Ta -1.66 -0.96 0.00", "S 0.00 -1.91 1.57", "S 0.00 -1.92 -1.57"], "well_before_the_top": ["He -0.05 0.09 4.62", "Ta 0.00 1.92 0.00", "S 1.66 0.96 1.57", "S 1.66 0.96 -1.57", "Ta -1.66 4.79 0.00", "S 0.00 3.84 1.57", "S 0.00 3.84 -1.57", "Ta 1.66 -0.96 0.00", "S 3.32 -1.92 1.56", "S 3.32 -1.92 -1.56", "Ta 3.31 1.92 0.00", "S -4.98 0.96 1.57", "S -4.98 0.96 -1.57", "Ta -4.98 -0.96 0.00", "S -3.33 -1.92 1.57", "S -3.32 -1.92 -1.57", "Ta -3.33 1.92 0.00", "S -1.66 0.96 1.57", "S -1.66 0.96 -1.56", "S -3.32 3.84 1.57", "S -3.32 3.84 -1.57", "Ta -0.01 -3.83 0.00", "Ta -1.67 -0.96 0.00", "S 0.00 -1.92 1.57", "S 0.00 -1.92 -1.57"], "well_within_the_opening": ["He 0.00 0.00 0.00", "Ta 0.00 2.04 0.00", "S 1.68 0.97 1.56", "S 1.68 0.97 -1.56", "Ta -1.68 4.84 0.00", "S -0.01 3.87 1.58", "S -0.01 3.87 -1.58", "Ta 1.76 -1.02 0.00", "S 3.35 -1.93 1.58", "S 3.35 -1.93 -1.58", "Ta 3.36 1.93 0.00", "S -4.99 0.94 1.58", "S -4.99 0.94 -1.58", "Ta -5.03 -0.96 0.00", "S -3.36 -1.93 1.58", "S -3.36 -1.93 -1.58", "Ta -3.39 1.95 0.00", "S -1.69 0.98 1.55", "S -1.69 0.98 -1.55", "S -3.31 3.85 1.58", "S -3.31 3.85 -1.58", "Ta 0.01 -3.88 0.00", "Ta -1.76 -1.02 0.00", "S 0.00 -1.94 1.56", "S 0.00 -1.94 -1.56"], "top_of_the_path": ["He -0.04 0.03 1.29", "Ta 0.01 2.01 0.11", "S 1.88 1.06 1.59", "S 1.62 0.95 -1.46", "Ta -1.68 4.84 0.02", "S -0.02 3.90 1.64", "S -0.01 3.81 -1.52", "Ta 1.77 -1.02 0.05", "S 3.37 -1.95 1.61", "S 3.32 -1.92 -1.56", "Ta 3.43 1.96 -0.04", "S -5.05 0.97 1.53", "S -4.98 0.91 -1.62", "Ta -5.03 -0.97 0.01", "S -3.38 -1.93 1.63", "S -3.31 -1.90 -1.52", "Ta -3.46 1.99 -0.04", "S -1.91 1.10 1.60", "S -1.63 0.94 -1.43", "S -3.36 3.89 1.54", "S -3.28 3.86 -1.62", "Ta 0.02 -3.95 -0.04", "Ta -1.74 -1.01 0.10", "S 0.02 -2.15 1.58", "S -0.01 -1.87 -1.46"]}, "run_times": ["rev-vdW-DF2 relaxations of the perfect sheet's unit in VASP, at eight lattice constants (3 atoms): 879 s on 8 vCPUs (AMD EPYC).", "rev-vdW-DF2 relaxation in VASP, with any trials of other spin states, 5 runs (48 to 49 atoms): 615 to 1,939 s each on 32 vCPUs (AMD EPYC, Intel Xeon).", "a search for resting places and paths, by the learned potential PET-MAD-S 1.6 (49 atoms): 244 s on 8 vCPUs (AMD EPYC).", "rev-vdW-DF2 relaxation of one image across its path, in VASP, 19 runs (49 atoms): 266 to 816 s each on 16 vCPUs (AMD EPYC, Intel Xeon).", "rev-vdW-DF2 search for a saddle in VASP, with the guest's vibrations and any trials of other spin states there (49 atoms): 845 s on 32 vCPUs (AMD EPYC).", "single points in VASP, with any trials of other spin states, by rev-vdW-DF2, optB86b-vdW, RPBE+D3(0), 4 runs (48 to 49 atoms): 3,969 to 4,576 s each on 16 vCPUs (AMD EPYC, Intel Xeon).", "single points in VASP, with any trials of other spin states, by rev-vdW-DF2 (48 atoms): 789 s on 16 vCPUs (AMD EPYC).", "single points in VASP, with any trials of other spin states, by rev-vdW-DF2, optB86b-vdW, RPBE+D3(0) (1 atoms): 124 s on 8 vCPUs (AMD EPYC).", "single points in VASP, with any trials of other spin states, by rev-vdW-DF2 (1 atoms): 56 s on 8 vCPUs (AMD EPYC)."]}